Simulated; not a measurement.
{"formula": "LaPt2Al3", "space_group": "P6/mmm", "property": "orbital make-up of the electronic states", "method": {"name": "r²SCAN, with Löwdin's projections of the states", "program": "our DFT code", "known_error": "In our tests on 61 crystals, our DFT code and VASP agreed within 0.05 eV on a centre and 1 point on a share nine times in ten, but another choice of orbitals often changes a share by 10 to 60% of itself, and typically moves a centre by 0.1 eV, or by 0.3 for an early metal's d and 0.7 for a metal's p."}, "notes": ["Our DFT code projects the states on free atoms' orbitals, made orthogonal by Löwdin's method, and our own script averages over energy, so counts and shares are approximate.", "A shell's centre is the mean energy of the middle 80% of its filled states, over all its element's atoms, and its marks are the means around their 10% and 90% points. Its count includes its share of the bonds, so a formally empty shell has one too.", "Energies are from the Fermi level, and states are counted down to −12 eV, or −17 for La 5d and Al 3p. A shell may have gaps between its marks, so its centre is a mean and needn't be a level. Weight in a distant band can pull a mark far out, and the centre too.", "Densities of states are of both spins, and are converged to about 5%, except beside narrow peaks and in dips. Those at the Fermi level are averaged over about 0.1 eV, so beside a steep edge they take in its tail.", "The rest of the states lies in shells that aren't named, such as most elements' outer s, or in no orbital, as between the atoms. Most metals' empty p shells aren't projected on, so their neighbours' counts and shares take in part of that weight.", "The d shell of La is wide enough to take in part of the neighbours' states, so its weight in the filled states and at the Fermi level can be too high.", "The f shell of La is empty in the free atom, so its count is mixed in from other states, and its weight in the filled states and at the Fermi level depends much on the projection.", "These states are calculated without spin–orbit coupling, which would split Pt 5d."], "values": {"filled_shells": {"La 5d": {"electrons_per_atom": 2.2, "centre_eV": -2.49, "lower_mark_eV": -6.3, "upper_mark_eV": -0.3}, "La 4f": {"electrons_per_atom": 0.2, "centre_eV": -2.11, "lower_mark_eV": -5.0, "upper_mark_eV": -0.2}, "Pt 5d": {"electrons_per_atom": 9.0, "centre_eV": -3.71, "lower_mark_eV": -5.3, "upper_mark_eV": -1.8}, "Al 3p": {"electrons_per_atom": 2.2, "centre_eV": -3.61, "lower_mark_eV": -8.0, "upper_mark_eV": -0.4}}, "states_at_the_fermi_level_per_eV_per_atom": 0.49, "mean_states_per_eV_per_atom_in_ranges_from_the_fermi_level": {"−1.5 to 0 eV": 0.5, "−0.3 to 0 eV": 0.61, "0 to 0.3 eV": 0.41, "0 to 1.5 eV": 0.32}, "shares_at_the_fermi_level_percent": {"Al 3p": 43, "La 5d": 24, "Pt 5d": 20, "La 4f": 3, "the rest": 10}, "states_at_the_fermi_level_per_eV_per_atom_of_its_element": {"La 5d": 0.7, "La 4f": 0.089, "Pt 5d": 0.29, "Al 3p": 0.43}}, "structure": {"cell": {"a": 5.544, "c": 4.188}, "sites": [["La", "1a", 0, 0, 0], ["Pt", "2c", "1/3", "2/3", 0], ["Al", "3g", 0.5, 0, 0.5]], "relaxed_in": "r²SCAN", "starting_structure": "a calculated one from the Open Quantum Materials Database"}, "ground_state": {"method": "r²SCAN", "program": "our DFT code", "energy_above_hull_meV_per_atom": 76, "magnetic_order": "none"}, "notes_on_the_results": {"notes": ["Within 1.5 eV of the Fermi level the density of states, per eV and atom and averaged over about 0.1 eV, is highest (0.81) at −0.35 eV. It stays above half of that from −1.18 to +0.23 eV. Within 1.5 eV of the Fermi level it is lowest (0.25) at +0.75 eV.", "The remaining notes are on the crystal's structure and ground state.", "Another structure of this formula, one from Alexandria in space group C2/m, lies 56 meV per atom below the crystal."]}, "run_times": {"this_property": ["Our DFT code, r²SCAN single point with density of states (6 atoms, 576 k-points, 3,136-point k-mesh for the density of states): 30 s on 4 vCPUs (Intel Xeon)."]}}